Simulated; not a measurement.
{"formula": "HgTe", "space_group": "P3_221", "property": "point defect", "of": {"defect": "Pm on Hg's site"}, "method": {"name": "r²SCAN+rVV10 supercell at one k-point, searched from several starting structures in PBEsol, corrected for its size, and set against HSE06's band edges, with the 4f electrons of Pm held in the core, as many as Pm³⁺ has", "program": "VASP 6.6.1, with our DFT code for the band edges and the permittivity, and pydefect 0.10.1 for the correction", "known_error": "This sort of defect wasn't checked systematically, but donors' levels deeper than 0.1 eV were 0.4 eV from measured ones on average, and anion vacancies' 0.6 eV; any level at which the 4f shell of Pm gains or loses an electron is missing, and so is any charge that needs one; formation energies were 0.5 eV off for Schottky and Frenkel pairs, nearly all in halides, and a like calculation of neutral oxygen vacancies was 0.8 eV off."}, "notes": ["Charges from +1 to −1 were calculated, in a supercell of 54 atoms whose images lie 13.0 Å apart. There, at one mean-value k-point, away from Γ, VASP relaxed nine defect structures with PBEsol, and then, with r²SCAN+rVV10, the best at each charge that the defect held. A relaxation stops, often at its first step in the second functional, once it is predicted to gain under 4 meV more in the first or 8 meV in the second, and that gain is counted. One that runs out of steps may have up to 50 meV left. The size correction (after Kumagai and Oba) uses a static permittivity of 28 to 42 by axis.", "The 4f electrons of Pm are held in the core, so any band edge, level or trapping that they would bring is left out.", "The remaining notes are on the crystal's structure and ground state.", "Without spin–orbit coupling, a narrow gap in r²SCAN+rVV10 of a compound of Sb, Te, Hg or Tl can be too wide as well as too narrow."], "caution": "Some of these results are doubtful; see the notes after them.", "values": {"host_band_gap_eV": 0.95, "stable_charges": [1, -1], "further_charges_may_be_stable": true, "transition_levels": [{"charges": "+1/-1", "above_valence_band_eV": 0.89, "below_conduction_band_eV": 0.07}], "formation_energy_with_fermi_level_at_valence_band_top_eV": {"+1": 0.56, "-1": 2.33}, "formation_energy_with_fermi_level_in_mid_gap_eV": 1.03, "growth_for_these_energies": {"favours_the_defect": "most", "chemical_potentials_from_elements_at_0_K_eV": {"Pm": -3.87, "Hg": 0.0}, "in_equilibrium_with": ["elemental Hg", "solid Pm₂Te₃ (structure by analogy)"]}}, "structure": {"cell": {"a": 4.558, "c": 10.284}, "sites": [["Hg", "3a", 0.3374, 0, "2/3"], ["Te", "3b", 0.4695, 0, "1/6"]], "relaxed_in": "r²SCAN+rVV10", "starting_structure": "a calculated one from the Materials Project"}, "ground_state": {"method": "r²SCAN+rVV10", "program": "our DFT code", "energy_above_hull_meV_per_atom": 9, "magnetic_order": "none"}, "notes_on_the_results": {"notes": ["Aligned by the mean electrostatic potential, HSE06's valence-band top lies 0.18 eV below r²SCAN+rVV10's, and its conduction-band bottom 0.11 eV above r²SCAN+rVV10's, whose gap is 0.66 eV with the supercell's settings. These values leave out spin–orbit coupling, which narrows the ground state's gap by 0.04 eV. Unless it is said below, a deep level stays put while those edges move, so its depth changes by that edge's shift.", "The level (+1/−1) takes more than one electron at once, but there the charge 0 lies 0.06 eV higher by a hydrogen-like estimate, so near that a negative U isn't shown.", "At a charge of +1, it has 6 Te at 3.00 to 3.55 Å, where Hg had 4 Te at 2.73 to 3.19 Å, and lies 0.7 Å off the site. At a charge of −1, it has 6 Te at 2.97 to 3.58 Å, where Hg had 4 Te at 2.73 to 3.19 Å, and lies 0.8 Å off the site.", "The level (+1/−1) lies so near the conduction-band bottom that the charge −1 may not be stable. This Pm has its usual valence at a charge of +1, so at −1 the last electrons may be trapped on the host's atoms beside it. Only the nearest neighbours are listed, so longer bonds may be left out.", "The remaining notes are on the crystal's structure and ground state.", "The crystal lies 9 meV per atom above another structure of this formula, a measured one (COD 1537778) in space group F-43m."]}, "run_times": {"this_property": ["Our DFT code, r²SCAN single point, 2 runs (6 atoms): 9 s (75 k-points) and 18 s (243 k-points) on 4 vCPUs (Intel Xeon Platinum 8488C).", "Our DFT code, r²SCAN single point with band energies, 3 runs (6 atoms, 144 k-points): from 12 s (bands at 18 k-points) to 29 s (bands at 113 k-points) on 4 vCPUs, summing to 59 s.", "Our DFT code, HSE06 single point with band energies (6 atoms, 108 k-points, bands at 4 k-points): 56 s on 16 vCPUs (AMD EPYC).", "Our DFT code, r²SCAN DFPT Γ-point phonons, permittivity and Born charges with their ground state (6 atoms, 144 k-points, 576-point k-mesh for the density and further k-points of its own for the field's response): 76 s on 16 vCPUs (AMD EPYC).", "pydefect, finite-size charge corrections, 8 runs: 2 to 3 s each on 4 vCPUs (AMD EPYC), summing to 18 s.", "Its runs, timed or not, include those on the perfect crystal, and any on an element, but not those behind its hull of competing phases."]}}